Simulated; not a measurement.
{"formula": "Ba2Pt(OH)8", "space_group": "Pbca", "property": "refractive index and optical absorption", "method": {"name": "r²SCAN by independent particles, moved to HSE06's gap, without excitons, local fields, phonons or spin–orbit coupling", "program": "dft", "known_error": "In our tests on 54 crystals with direct gaps over 1.2 eV, it missed the refractive index measured below the gap by 3% on average, while Abbe numbers were about a quarter too high, and absorption near the edge was often only half the measured."}, "notes": ["If p, d or f levels of Pt form a band edge, spin–orbit coupling mixes them, which can brighten a weak or forbidden transition, though not one that parity forbids, and can shrink the spread between polarisations.", "If this gap lies between the filled and the empty d levels of Pt, excitations within that shell can absorb light far below it.", "The onsets share the error of HSE06's gap. We have no test on such crystals, and in our tests on nine compounds of Pd, Pt or Ir without moments, none an oxide, fluoride or chloride, HSE06 missed the measured gap by 0.3 eV on average, either way.", "The remaining notes are on the crystal's structure and ground state.", "In our tests on compounds of Rh, Ir, Pd, Pt or Au with oxygen or a halogen, the gap in r²SCAN was typically 30 to 50% narrower than HSE06's, which may itself be too wide."], "structure": {"cell": {"a": 8.633, "b": 8.711, "c": 10.338}, "sites": [["Ba", "8c", 0.2143, 0.2211, 0.2744], ["Pt", "4a", 0, 0, 0], ["O", "8c", 0.0013, 0.7177, 0.4314], ["O", "8c", 0.067, 0.5735, 0.1306], ["O", "8c", 0.0725, 0.5741, 0.674], ["O", "8c", 0.2181, 0.0246, 0.9343], ["H", "8c", 0.0097, 0.5176, 0.7382], ["H", "8c", 0.029, 0.7172, 0.0058], ["H", "8c", 0.0308, 0.0198, 0.5905], ["H", "8c", 0.2162, 0.5421, 0.0105]], "relaxed_in": "r²SCAN", "starting_structure": "a calculated one from the Materials Project"}, "values": {"refractive_index_at_long_wavelengths": 1.79, "electronic_permittivity": 3.2, "refractive_index_at_589_nm": 1.81, "refractive_index_at_589_nm_by_polarisation": {"along a": 1.8, "along b": 1.82, "along c": 1.82}, "birefringence_at_long_wavelengths": 0.022, "birefringence_at_589_nm": 0.022, "abbe_number": 43, "onset_of_direct_absorption_at_1_per_μm_eV": 5.02, "onset_above_band_gap_eV": 0.62, "onset_of_direct_absorption_at_10_per_μm_eV": 6.13, "direct_absorption_at_589_nm_per_μm": 0, "efficiency_of_an_ideal_solar_cell_0.5_μm_thick_by_direct_absorption_percent": 0.0}, "ground_state": {"method": "r²SCAN", "program": "dft", "energy_above_hull_meV_per_atom": 0, "magnetic_order": "none"}, "notes_on_the_results": {"notes": ["Every transition is moved up by 1.44 eV, which makes the least direct gap 4.40 eV, as in HSE06. That is also its band gap.", "The transition across r²SCAN's least direct gap, at Γ, is forbidden or nearly so: its Kane energy 2|p|²/m is under 0.01 eV. The first transition at that point whose mean Kane energy is 1 eV or more lies 1.95 eV higher.", "Direct absorption that is under 1 per μm, but can still matter in a thick piece, begins at the least direct gap of 4.40 eV.", "Some polarisation reaches 1 per μm at 4.85 eV, and at 5.25 eV all of them do, a spread of 0.39 eV. By axis, it is first reached at 5.25 eV along a, 4.95 eV along b and 4.85 eV along c. In between, the strongest absorption falls back to 0.89 per μm, at 4.89 eV.", "Up to 11 eV, the mean ε₂, smoothed by 0.1 eV, has peaks of 3.2 at 6.7 eV and 5.2 at 7.7 eV."]}, "run_times": {"this_property": ["HSE06 single point with band energies (76 atoms, 3×3×3 k-mesh, bands at 7 k-points): 1.7 min on 32 vCPUs (Intel Xeon).", "r²SCAN single point with independent-particle optics (76 atoms, 24 k-points, 12-point k-mesh for the optics, 434 bands, k·p interpolation between the k-points): 1.7 min on 16 vCPUs (Intel Xeon).", "r²SCAN single point with independent-particle optics (76 atoms, 24 k-points, 1 k-point for the optics, 167 empty bands): 83 s on 16 vCPUs (Intel Xeon).", "Together these used 1.7 vCPU-hours."]}}